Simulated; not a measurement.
{"formula": "CoRh2O4", "space_group": "Fd-3m", "property": "surface energy and band edges", "of": {"face": "(1 0 0)", "termination": "half a plane of Co, with 2 O at 0.98 Å beneath it as cut"}, "method": {"name": "r²SCAN+U (U = 2.3 eV on Co) on a slab", "program": "dft"}, "notes": ["The cut leaves half of one plane on each side, and a face that ends in a whole plane can have very different values.", "The cut breaks 11.0 Rh–O (2.05 Å) and 5.5 Co–O (1.99 Å) bonds per nm², for the two new faces together.", "In the slab, the orbitals that have a U started from the crystal's own filling. The free atoms were slightly shaken. The outer ions' other fillings weren't searched, and one may lie lower.", "The slab is bare and stoichiometric. A learned potential (PET-OMat) chose its cut and starting positions, from which r²SCAN+U relaxed it.", "The remaining notes are on the crystal's structure and ground state.", "In our tests on oxides, the gap in r²SCAN with a U missed measured ones by 0.5 eV on average, and was about as often too wide as too narrow.", "r²SCAN+U can choose the wrong magnetic order, or give one to a crystal that really has none."], "caution": "Some of these results are doubtful; see the notes after them.", "values": {"surface_energy_J_per_m2": null, "ionisation_energy_eV": null, "electron_affinity_eV": null}, "structure": {"origin_choice": 2, "cell": {"a": 8.528}, "sites": [["Co", "8a", 0.125, 0.125, 0.125], ["Rh", "16d", 0.5, 0.5, 0.5], ["O", "32e", 0.26, 0.26, 0.26]], "relaxed_in": "r²SCAN+U (U = 2.3 eV on Co)", "starting_structure": "a calculated one from the Materials Project", "slab": {"atoms": 84, "thickness_A": 12.8, "surface_cell": {"a": 8.53, "b": 8.53, "gamma": 90.0}}}, "ground_state": {"method": "r²SCAN+U", "program": "dft", "energy_above_hull_meV_per_atom": 0, "magnetic_order": "antiferromagnetic"}, "notes_on_the_results": {"notes": ["The slab, or the cell that it's set against, may not have kept the crystal's state of spins and orbitals, since the slab has under a quarter of that cell's gap. So its figures are unreliable, and none is given as a value."], "on_the_method": {"known_error": "None applies, since it gives no value."}}, "run_times": {"this_property": ["The learned potential PET-OMat, first guess at the structure, which DFT may not use (14 atoms): 7 s on 4 vCPUs (AMD EPYC).", "The learned potential PET-OMat, screening and relaxations of candidate slabs, 4 runs: from 59 s (at most 96 atoms, 1 face) to 5.5 min (at most 96 atoms, 7 faces) on 16 vCPUs (AMD EPYC), summing to 13 min.", "r²SCAN+U single point, 25 runs (spin-polarised): from 41 s (42 atoms, 16 k-points, cell with vacuum) to 31 min (84 atoms, 81 k-points, cell with vacuum) on 16 vCPUs (AMD EPYC), summing to 3.3 h.", "r²SCAN+U single point, 6 runs (spin-polarised): from 25 s (14 atoms, 80 k-points) to 78 s (28 atoms, 48 k-points) on 4 vCPUs (AMD EPYC), summing to 4.5 min.", "r²SCAN+U single point (84 atoms, 54 k-points, spin-polarised, cell with vacuum): 12 min on 32 vCPUs (AMD EPYC).", "r²SCAN+U relaxation in a fixed cell, 18 runs (spin-polarised): from 20 s (14 atoms, 80 k-points, 5 steps) to 32 min (70 atoms, 36 k-points, cell with vacuum, 5 steps) on 16 vCPUs (AMD EPYC), summing to 2.4 h.", "r²SCAN+U relaxation in a fixed cell, 2 runs (84 atoms, spin-polarised, cell with vacuum): 12 min (24 k-points, 5 steps) and 18 min (25 k-points, 4 steps) on 32 vCPUs (AMD EPYC).", "HSE06 single point (14 atoms, 4×4×4 k-mesh, spin-polarised): 30 s on 16 vCPUs (AMD EPYC).", "r²SCAN+U single point with band energies (14 atoms, 4×4×4 k-mesh, bands at 1 k-point, spin-polarised): 12 s on 4 vCPUs (AMD EPYC).", "HSE06 single point, with its SCF unconverged, 4 runs (spin-polarised, cell with vacuum): from 17 min to 47 min (both of those: 42 atoms, 16 k-points) on 16 vCPUs (AMD EPYC), summing to 1.7 h.", "r²SCAN+U relaxation in a fixed cell, with its SCF unconverged (84 atoms, 6 k-points, spin-polarised, cell with vacuum): 36 min on 16 vCPUs (Intel Xeon).", "r²SCAN+U relaxation in a fixed cell, unfinished (84 atoms, 6 k-points, spin-polarised, cell with vacuum): 5.0 h on 32 vCPUs (AMD EPYC).", "HSE06 single point, unfinished, 2 runs (56 atoms, 8 k-points, spin-polarised, cell with vacuum): 6.7 h each on 16 vCPUs (AMD EPYC).", "Together these used 527 vCPU-hours.", "These runs were for 7 cuts of its faces together."]}}